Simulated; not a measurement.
{"formula": "Y2Ga3Ge2", "space_group": "C2/m", "property": "plasma frequency and Fermi velocity", "method": {"name": "r²SCAN", "program": "The DFT code and BoltzTraP2 26.3.1", "known_error": "In our tests on 28 metals, its plasma frequencies missed the measured ones by 13% in the median and were mostly too high, most of all in the magnets Fe and FeSn, at 1.7 and 2.6 times the measured."}, "notes": ["BoltzTraP2 interpolated the bands from 1063 irreducible k-points. The sums over the Fermi surface are at 300 K, without spin–orbit coupling. The plasma frequency is Drude's, unscreened. All electrons are taken to have one mean free path λ, which isn't calculated. Correlations that make electrons heavier are left out."], "values": {"plasma_frequency_eV": 4.49, "rms_fermi_velocity_1e5_m_per_s": 7.56, "resistivity_times_mean_free_path_1e-16_ohm_m2": 19.5, "lowest_plasma_frequency_eV": 4.13, "highest_plasma_frequency_eV": 4.9, "resistivity_times_mean_free_path_along_best_axis_1e-16_ohm_m2": 17.3, "resistivity_times_mean_free_path_along_worst_axis_1e-16_ohm_m2": 21.7}, "structure": {"cell": {"a": 10.368, "b": 4.064, "c": 6.768, "beta": 100.98}, "sites": [["Y", "4i", 0.3848, 0, 0.693], ["Ga", "2a", 0, 0, 0], ["Ga", "4i", 0.3013, 0, 0.1296], ["Ge", "4i", 0.1001, 0, 0.6327]], "relaxed_in": "r²SCAN", "starting_structure": "a calculated one from the Alexandria database"}, "ground_state": {"method": "r²SCAN", "program": "dft", "energy_above_hull_meV_per_atom": 65, "magnetic_order": "none"}, "notes_on_the_results": {"notes": ["The plasma frequency is 4.90 eV at 5° from [101], 4.42 along b and 4.13 at 20° from c, with a root mean square of 4.49. On their own k-mesh, these sums have 0.27 states per eV and atom at the Fermi level.", "The resistivity times λ is 17.3 × 10⁻¹⁶ Ω m² at 20° from the normal to the bc plane, 20.0 along b and 21.7 at 20° from c, with a harmonic mean of 19.5."]}, "run_times": {"this_property": ["r²SCAN single point with band energies, 5 runs (7 atoms, 360 k-points): from 10 s (bands at 1,063 k-points) to 13 s (bands at 320 k-points) on 16 vCPUs (AMD EPYC), summing to 59 s.", "BoltzTraP2, band interpolation and Boltzmann transport, 3 runs (7 atoms, 4 bands): from 7 s (164 irreducible k-points) to 10 s (432 irreducible k-points) on 4 vCPUs (AMD EPYC), summing to 26 s.", "Together these used 17 vCPU-minutes."]}}